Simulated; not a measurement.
{"formula": "Na4Ac3SbS8", "space_group": "R-3m", "property": "refractive index and optical absorption", "method": {"name": "r²SCAN+rVV10 by independent particles, moved to HSE06's gap, without excitons, local fields, phonons or spin–orbit coupling", "program": "dft", "known_error": "In our tests on 54 crystals with direct gaps over 1.2 eV, it missed the refractive index measured below the gap by 3% on average, while Abbe numbers were about a quarter too high, and absorption near the edge was often only half the measured."}, "notes": ["If p, d or f levels of Sb form a band edge, spin–orbit coupling mixes them, which can shrink the spread between polarisations.", "The onsets share the error of HSE06's gap. In our tests on 150 semiconductors to which it gave 1 to 4 eV, HSE06 missed the measured gap by 0.3 eV on average, and was up to about 1 eV too narrow in ionic ones.", "Coordinates of k are in the reciprocal axes of the conventional cell.", "The remaining notes are on the crystal's structure and ground state.", "The gap in r²SCAN+rVV10 is typically 20 to 30% too narrow, by our tests."], "structure": {"cell": {"a": 8.502, "c": 19.809}, "sites": [["Na", "3a", 0, 0, 0], ["Na", "9e", 0.5, 0, 0], ["Ac", "9d", 0.5, 0, 0.5], ["Sb", "3b", 0, 0, 0.5], ["S", "6c", 0, 0, 0.2496], ["S", "18h", 0.1584, 0.8416, 0.5802]], "relaxed_in": "r²SCAN+rVV10", "starting_structure": "a calculated one from the Alexandria database"}, "values": {"refractive_index_at_long_wavelengths": 2.41, "electronic_permittivity": 5.81, "refractive_index_at_589_nm": 2.62, "refractive_index_at_589_nm_by_polarisation": {"across c": 2.69, "along c": 2.47}, "birefringence_at_long_wavelengths": 0.156, "birefringence_at_589_nm": 0.222, "abbe_number": 7.4, "onset_of_direct_absorption_at_1_per_μm_eV": 2.91, "onset_above_band_gap_eV": 0.35, "onset_of_direct_absorption_at_10_per_μm_eV": 3.04, "direct_absorption_at_589_nm_per_μm": 0, "efficiency_of_an_ideal_solar_cell_0.5_μm_thick_by_direct_absorption_percent": 4.9}, "ground_state": {"method": "r²SCAN+rVV10", "program": "dft", "energy_above_hull_meV_per_atom": 40, "magnetic_order": "none"}, "notes_on_the_results": {"notes": ["Every transition is moved up by 0.37 eV, which makes the least direct gap 2.91 eV, as in HSE06. The band gap in HSE06 is 2.56 eV, and without phonons nothing is absorbed between the two. The calculated cell is nearly 4 copies of a smaller one, whose bands it folds together, so the least direct gap here may be an indirect gap of that smaller cell.", "The transition across r²SCAN+rVV10's least direct gap, at the zone-boundary point k = (0.5, 0, 0.5) in this cell's folded zone, is allowed: its Kane energy 2|p|²/m is 2.45 eV, as a mean over polarisations (3.6 across c and 0.19 along c).", "Some polarisation reaches 1 per μm at 2.91 eV, and at 3.01 eV all of them do, a spread of 0.10 eV. By axis, it is first reached at 2.91 eV across c and 3.01 eV along c.", "Up to 10 eV, the mean ε₂, smoothed by 0.1 eV, has peaks of 4.8 at 3.3 eV, 9.6 at 4.4 eV and 6.4 at 7.9 eV.", "Sunlight (AM1.5G) offers 5.5 mA/cm² above the band gap of 2.56 eV, of which a film 500 nm thick on a mirror, with no reflection at its front, absorbs 2.4 by direct transitions. With only the radiative loss of a perfect absorber with that gap, a film's efficiency would be 4.9%."]}, "run_times": {"this_property": ["HSE06 single point with band energies (16 atoms, 3×3×3 k-mesh, bands at 3 k-points): 31 s on 32 vCPUs (Intel Xeon).", "r²SCAN+rVV10 single point with independent-particle optics, 2 runs (16 atoms, 50 k-points): 42 s (1 k-point for the optics, 69 empty bands) and 8.3 min (111 empty bands, k·p interpolation between the k-points) on 4 vCPUs (Intel Xeon).", "Together these used 53 vCPU-minutes."]}}